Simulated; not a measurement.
{"formula": "Rb5CuAs2", "space_group": "P6_3/mmc", "property": "refractive index and optical absorption", "method": {"name": "r²SCAN+rVV10 by independent particles, moved to HSE06's gap, without excitons, local fields, phonons or spin–orbit coupling", "program": "dft", "known_error": "In our tests on 54 crystals with direct gaps over 1.2 eV, it missed the refractive index measured below the gap by 3% on average, while Abbe numbers were about a quarter too high, and absorption near the edge was often only half the measured."}, "notes": ["The onsets share the error of HSE06's gap. In our tests on 80 compounds of Cu or Ag, HSE06 missed the measured gap by 0.35 eV on average, and was usually too narrow."], "caution": "The crystal's structure or ground state is in some doubt; see the notes after the results.", "values": {"refractive_index_at_long_wavelengths": 2.43, "electronic_permittivity": 5.93, "refractive_index_at_589_nm": 3.23, "refractive_index_at_589_nm_by_polarisation": {"across c": 2.74, "along c": 4.02}, "birefringence_at_long_wavelengths": 0.436, "birefringence_at_589_nm": 1.282, "abbe_number": null, "onset_of_direct_absorption_at_1_per_μm_eV": 1.46, "onset_above_band_gap_eV": 0.77, "onset_of_direct_absorption_at_10_per_μm_eV": 1.95, "direct_absorption_at_589_nm_per_μm": 17, "efficiency_of_an_ideal_solar_cell_0.5_μm_thick_by_direct_absorption_percent": 13.1}, "structure": {"cell": {"a": 5.942, "c": 19.137}, "sites": [["Rb", "2c", "1/3", "2/3", 0.25], ["Rb", "4e", 0, 0, 0.1494], ["Rb", "4f", "1/3", "2/3", 0.05], ["Cu", "2d", "1/3", "2/3", 0.75], ["As", "4f", "1/3", "2/3", 0.6294]], "relaxed_in": "r²SCAN+rVV10", "starting_structure": "a calculated one, made by putting other elements into a structure from the Materials Project or the Crystallography Open Database and relaxing it with the learned potential PET-OMat"}, "ground_state": {"method": "r²SCAN+rVV10", "program": "dft", "energy_above_hull_meV_per_atom": 7, "magnetic_order": "none"}, "notes_on_the_results": {"notes": ["Every transition is moved up by 0.41 eV, which makes the least direct gap 0.90 eV, as in HSE06. The band gap in HSE06 is 0.69 eV, and without phonons nothing is absorbed between the two.", "The transition across r²SCAN+rVV10's least direct gap, at Γ, is forbidden or nearly so: its Kane energy 2|p|²/m is under 0.01 eV. The first transition at that point whose mean Kane energy is 1 eV or more lies 0.76 eV higher.", "Direct absorption that is under 1 per μm, but can still matter in a thick piece, begins at the least direct gap of 0.90 eV.", "Some polarisation reaches 1 per μm at 1.40 eV, and at 1.50 eV all of them do, a spread of 0.10 eV. By axis, it is first reached at 1.50 eV across c and 1.40 eV along c.", "Up to 8 eV, the mean ε₂, smoothed by 0.1 eV, has peaks of 6.2 at 2.2 eV, 6.1 at 2.9 eV, 7.4 at 4.3 eV and 3.1 at 5.9 eV.", "Light of 589 nm lies above the direct gap, so the index there is the real part of a complex one, which we haven't tested and which can change fast with the wavelength. The mean index doesn't rise from 656 nm to 486, where it is 3.09 and 2.30, so it has no Abbe number.", "Sunlight (AM1.5G) offers 60.8 mA/cm² above the band gap of 0.69 eV, of which a film 500 nm thick on a mirror, with no reflection at its front, absorbs 35.1 by direct transitions. With only the radiative loss of a perfect absorber with that gap, a film's efficiency would be 13.1%.", "The remaining notes are on the crystal's structure and ground state.", "The crystal lies 7 meV per atom above another structure of this formula, one from Alexandria in space group R-3m.", "In r²SCAN+rVV10, a gap as narrow as this crystal's is often half the real one, or less."]}, "run_times": {"this_property": ["HSE06 single point with band energies (16 atoms, 50 k-points, bands at 4 k-points): 43 s on 32 vCPUs (Intel Xeon).", "r²SCAN+rVV10 single point with independent-particle optics (16 atoms, 72 k-points, 193 bands, k·p interpolation between the k-points): 3.3 min on 4 vCPUs (Intel Xeon).", "r²SCAN+rVV10 single point with independent-particle optics (16 atoms, 72 k-points, 1 k-point for the optics, 22 empty bands): 54 s on 4 vCPUs (Intel Xeon).", "Together these used 40 vCPU-minutes."]}}